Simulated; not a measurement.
{"formula": "Sc3Au2Al", "space_group": "P4/mmm", "property": "plasma frequency and Fermi velocity", "method": {"name": "r²SCAN", "program": "The DFT code and BoltzTraP2 26.3.1", "known_error": "In our tests on 28 metals, its plasma frequencies missed the measured ones by 13% in the median and were mostly too high, most of all in the magnets Fe and FeSn, at 1.7 and 2.6 times the measured."}, "notes": ["BoltzTraP2 interpolated the bands from 424 irreducible k-points. The sums over the Fermi surface are at 300 K, without spin–orbit coupling. The plasma frequency is Drude's, unscreened. All electrons are taken to have one mean free path λ, which isn't calculated. Correlations that make electrons heavier are left out."], "values": {"plasma_frequency_eV": 4.04, "rms_fermi_velocity_1e5_m_per_s": 4.89, "resistivity_times_mean_free_path_1e-16_ohm_m2": 15.6, "lowest_plasma_frequency_eV": 2.95, "highest_plasma_frequency_eV": 4.48, "resistivity_times_mean_free_path_along_best_axis_1e-16_ohm_m2": 13.5, "resistivity_times_mean_free_path_along_worst_axis_1e-16_ohm_m2": 23.2}, "structure": {"cell": {"a": 3.382, "c": 10.178}, "sites": [["Sc", "1a", 0, 0, 0], ["Sc", "2g", 0, 0, 0.3314], ["Au", "2h", 0.5, 0.5, 0.1766], ["Al", "1d", 0.5, 0.5, 0.5]], "relaxed_in": "r²SCAN", "starting_structure": "a calculated one from the Alexandria database"}, "ground_state": {"method": "r²SCAN", "program": "dft", "energy_above_hull_meV_per_atom": 39, "magnetic_order": "none"}, "notes_on_the_results": {"notes": ["The plasma frequency is 4.48 eV in the ab plane and 2.95 along c, with a root mean square of 4.04. On their own k-mesh, these sums have 0.51 states per eV and atom at the Fermi level.", "The resistivity times λ is 13.5 × 10⁻¹⁶ Ω m² in the ab plane and 23.2 along c, with a harmonic mean of 15.6."]}, "run_times": {"this_property": ["r²SCAN single point with band energies, 2 runs (6 atoms, 384 k-points): 11 s (bands at 72 k-points) and 13 s (bands at 180 k-points) on 4 vCPUs (AMD EPYC).", "r²SCAN single point with band energies, 3 runs (6 atoms, 384 k-points): from 6 s (bands at 320 k-points) to 9 s (bands at 424 k-points) on 16 vCPUs (AMD EPYC), summing to 21 s.", "BoltzTraP2, band interpolation and Boltzmann transport, 3 runs (6 atoms, 6 bands): from 8 s (72 irreducible k-points) to 11 s (424 irreducible k-points) on 4 vCPUs (Intel Xeon), summing to 30 s.", "Together these used 9.2 vCPU-minutes."]}}